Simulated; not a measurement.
{"formula": "MgAu14Ge", "space_group": "Amm2", "property": "orbital make-up of the electronic states", "method": {"name": "r²SCAN, with Löwdin's projections of the states", "program": "our DFT code", "known_error": "In our tests on 61 crystals, our DFT code and VASP agreed within 0.05 eV on a centre and 1 point on a share nine times in ten, but another choice of orbitals often changes a share by 10 to 60% of itself, and typically moves a centre by 0.1 eV, or by 0.3 for an early metal's d and 0.7 for a metal's p."}, "notes": ["Our DFT code projects the states on free atoms' orbitals, made orthogonal by Löwdin's method, and our own script averages over energy, so counts and shares are approximate.", "A shell's centre is the mean energy of the middle 80% of its filled states, over all its element's atoms, and its marks are the means around their 10% and 90% points. Its count includes its share of the bonds, so a formally empty shell has one too.", "Energies are from the Fermi level, and states are counted down to −12 eV, or −17 for Ge 4s and Ge 4p. A shell may have gaps between its marks, so its centre is a mean and needn't be a level. Weight in a distant band can pull a mark far out, and the centre too.", "Densities of states are of both spins, and are converged to about 5%, except beside narrow peaks and in dips. Those at the Fermi level are averaged over about 0.1 eV, so beside a steep edge they take in its tail.", "These states are calculated without spin–orbit coupling, which would split Au 5d."], "caution": "Some of these results are doubtful; see the notes after them.", "structure": {"cell": {"a": 9.518, "b": 5.863, "c": 10.05}, "sites": [["Mg", "2a", 0, 0, 0], ["Au", "2b", 0.5, 0, 0.005], ["Au", "2b", 0.5, 0, 0.5052], ["Au", "4c", 0.2462, 0, 0.1703], ["Au", "4c", 0.2536, 0, 0.674], ["Au", "4d", 0, 0.2465, 0.746], ["Au", "4e", 0.5, 0.2472, 0.2566], ["Au", "8f", 0.2429, 0.2506, 0.4238], ["Ge", "2a", 0, 0, 0.4923]], "relaxed_in": "r²SCAN", "starting_structure": "a calculated one from the Alexandria database"}, "values": {"filled_shells": {"Au 5d": {"electrons_per_atom": 9.8, "centre_eV": -4.34, "lower_mark_eV": -6.3, "upper_mark_eV": -2.4}, "Ge 4s": {"electrons_per_atom": 1.8, "centre_eV": -8.23, "lower_mark_eV": -10.6, "upper_mark_eV": -1.7}, "Ge 4p": {"electrons_per_atom": 3.1, "centre_eV": -3.98, "lower_mark_eV": -7.3, "upper_mark_eV": -0.5}}, "states_at_the_fermi_level_per_eV_per_atom": 0.33, "mean_states_per_eV_per_atom_in_ranges_from_the_fermi_level": {"−1.5 to 0 eV": 0.32, "−0.3 to 0 eV": 0.37, "0 to 0.3 eV": 0.25, "0 to 1.5 eV": 0.27}, "shares_at_the_fermi_level_percent": {"Au 5d": 27, "Ge 4p": 11, "Ge 4s": 2, "the rest": 59}, "states_at_the_fermi_level_per_eV_per_atom_of_its_element": {"Au 5d": 0.1, "Ge 4s": 0.11, "Ge 4p": 0.59}}, "ground_state": {"method": "r²SCAN", "program": "our DFT code", "energy_above_hull_meV_per_atom": 57, "magnetic_order": "none"}, "notes_on_the_results": {"notes": ["Within 1.5 eV of the Fermi level the density of states, per eV and atom and averaged over about 0.1 eV, is highest (0.38) at −0.15 eV. Within 1.5 eV of the Fermi level it is lowest (0.23) at +0.15 eV.", "The rest of the states lies in shells that aren't named, such as most elements' outer s, or in no orbital, as between the atoms. At the Fermi level it is so large that the named shells are a poor description. Most metals' empty p shells aren't projected on, so their neighbours' counts and shares take in part of that weight."]}, "run_times": {"this_property": ["Our DFT code, r²SCAN single point with density of states (16 atoms, 196 k-points, 1,183-point k-mesh for the density of states): 3.9 min on 16 vCPUs (Intel Xeon)."]}}